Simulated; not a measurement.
{"formula": "Sr2SnMoO6", "space_group": "P2_1/c", "property": "surface energy and work function", "of": {"face": "(0 1 1)", "terminations": ["half a plane of Sn, with O at 0.89 Å beneath it as cut", "half a plane of Sn, with O at 0.89 Å beneath it as cut"]}, "method": {"name": "r²SCAN on a slab", "program": "dft", "known_error": "In our r²SCAN tests on four faces of Fe and Ni, work functions were 0.25 to 1.0 eV too low, and Fe's mean surface energy matched measurement; other magnets' are untested."}, "notes": ["The slab was started in the crystal's magnetic order, and no other was tried at the face.", "The surface stress is rough: in our test on one face of a metal, it went from 0.8 to 1.9 N/m with the mesh and the thickness.", "The moments are sizes, for each element's outermost atoms, however deep those lie. Each is within a sphere whose radius is about 0.4 of its atom's shortest bond, so a change in that bond at the face changes the value by that alone.", "The cut leaves half of one plane on each side, and a face that ends in a whole plane can have very different values.", "The cut breaks 17.8 Sr–O (2.55 to 3.06 Å) and 10.7 Sn–O (2.04 to 2.07 Å) bonds per nm², for the two new faces together.", "The slab's two sides end in the same planes, but their atoms may lie differently, so its energy and stress are their means, and any pair of numbers has one for each.", "The slab is bare and stoichiometric. A learned potential (PET-OMat) chose its cut and starting positions, from which r²SCAN relaxed it, with its middle held. A reconstruction may have been missed, and no other thickness was tried.", "The values leave out spin–orbit coupling.", "The remaining notes are on the crystal's structure and ground state.", "r²SCAN can choose the wrong magnetic order, or give one to a crystal that really has none."], "caution": "Some of these results are doubtful; see the notes after them.", "values": {"mean_surface_energy_J_per_m2": 0.43, "work_function_eV": null, "mean_tensile_surface_stress_averaged_over_directions_N_per_m": 0.6, "outer_atoms_move_out_from_slab_middle_A": [{"Sn": -0.03}, {"Sn": 0.03}], "moment_within_spheres_of_topmost_atoms_μB": [{"Mo": 0.43}, {"Mo": 0.43}], "their_moment_within_spheres_in_the_crystal_μB": [{"Mo": 1.06}, {"Mo": 1.06}]}, "structure": {"cell": {"a": 5.68, "b": 5.662, "c": 9.911, "beta": 124.86}, "sites": [["Sr", "4e", 0.2544, 0.0223, 0.7501], ["Sn", "2a", 0, 0, 0], ["Mo", "2d", 0.5, 0, 0.5], ["O", "4e", 0.1793, 0.0136, 0.2466], ["O", "4e", 0.2651, 0.7207, 0.037], ["O", "4e", 0.3166, 0.2264, 0.0352]], "relaxed_in": "r²SCAN", "starting_structure": "a calculated one from the Alexandria database", "slab": {"atoms": 60, "thickness_A": 13.9, "surface_cell": {"a": 5.68, "b": 9.91, "gamma": 90.1}}}, "ground_state": {"method": "r²SCAN", "program": "dft", "energy_above_hull_meV_per_atom": 83, "magnetic_order": "ferromagnetic", "kind_of_order_is_decided_in_this_method": false}, "notes_on_the_results": {"notes": ["The crystal has next to no gap, but the slab has one of 0.39 eV, and its Fermi level is taken at the middle of that. So its levels are unreliable, and aren't given as values.", "Another cut of this face gives 0.42 J/m², as the mean of its two sides.", "The remaining notes are on the crystal's structure and ground state.", "The magnetic order is undecided, since the lowest states are too close to rank with confidence.", "The gap depends on the order: in r²SCAN and on the same k-points, another state, with opposed spins and no net moment, has a gap of 0.39 eV.", "Without a U, the gap in r²SCAN of a compound with moments on an open d shell can be several times too narrow."]}, "run_times": {"this_property": ["The learned potential PET-OMat, first guess at the structure, which DFT may not use (20 atoms): 11 s on 4 vCPUs (Intel Xeon).", "The learned potential PET-OMat, screening and relaxations of candidate slabs, 3 runs (at most 96 atoms): from 90 s (1 face) to 4.2 min (14 faces) on 16 vCPUs, summing to 8.6 min.", "r²SCAN relaxation in a fixed cell, 4 runs (spin-polarised, cell with vacuum): from 2.4 min (40 atoms, 35 k-points, 8 steps) to 5.4 min (60 atoms, 28 k-points, 8 steps) on 16 vCPUs (AMD EPYC), summing to 15 min.", "r²SCAN single point, 7 runs (spin-polarised): from 78 s (20 atoms, 840 k-points) to 7.4 min (60 atoms, 60 k-points, cell with vacuum) on 16 vCPUs (AMD EPYC), summing to 23 min.", "r²SCAN single point with band energies, 3 runs (spin-polarised, cell with vacuum): from 3.9 min (40 atoms, 70 k-points, bands at 29 k-points) to 8.3 min (60 atoms, 60 k-points, bands at 22 k-points) on 16 vCPUs (AMD EPYC), summing to 20 min.", "Together these used 18 vCPU-hours.", "These runs were for 4 cuts of its faces together."]}}